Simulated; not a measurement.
{"reaction": "Ga(NEt2)3 → GaH(NEt2)2 + EtN=CHMe", "what": "β-Hydride elimination from NEt2 in tris(diethylamido)gallium, in the gas", "ligands": {"NEt2": "diethylamido"}, "about": "Each species is calculated as one uncharged molecule in vacuum, in its lowest form found, whatever its form in a real solid, liquid or vapour. Molecules are chosen to fill series, and some have never been made.", "series": ["β-Hydride elimination from NEt2 in M(NEt2)3, in the gas", "β-Hydride elimination from X in GaX3, in the gas", "β-Hydride elimination from NEt2 in Ga(NEt2)Z2, in the gas"], "method": {"program": "The DFT code, in Gaussian basis sets, with all electrons and scalar relativity (X2C).", "structures": "Shapes, conformers and spins were searched with the learned potential OrbMol-v2. The lowest few of each spin were then relaxed in PBE0-D3(BJ), which also gave the harmonic vibrations. That used x2c-TZVPPall on C and H, and the energies' basis on other atoms.", "energies": "Single points on those structures, each with a search for lower electronic states, in x2c-TZVPPall (quadruple zeta from K on) with added diffuse functions, and with no counterpoise correction. Open shells are unrestricted, and so is a singlet where that lowers it. Each species has the spin that is lowest in ωB97M-V, which is the main method. ωB97M(2) is a double hybrid.", "CCSD(T)": "On restricted Hartree–Fock orbitals, in x2c-TZVPPall, plus MP2's change on going to x2c-QZVPPall with added diffuse functions. Hf to Hg instead have cc-pwCVTZ-PP and cc-pwCVQZ-PP, with core potentials. The valence is correlated, with any shells just under it, and the rest is frozen. It isn't extrapolated to a complete basis.", "thermal_terms": "An ideal gas at 1 bar, of rigid rotors with PBE0-D3(BJ)'s unscaled harmonic vibrations. The entropy of modes under about 100 cm⁻¹ is damped by Grimme's formula. Only one conformer counts, so entropies and free energies of floppy molecules are rough. All the methods share these terms, and the spin–orbit shift.", "charges_and_bond_orders": "Intrinsic charges and spin populations come from the DFT code's own form of intrinsic atomic orbitals, and bond orders are Wiberg–Mayer indices in similar orbitals.", "spin_orbit_coupling": "Only degenerate radicals' first-order lowering is counted, from their PBE0 orbitals, or for a free atom from the DFT code's built-in PBE atom."}, "check_against_measurements": "This kind of step is unchecked, as the check had no such case. On 16 measured enthalpies of reductive elimination (of H2, CH4, SiH4 or a halogen, mostly from groups 13 and 14), ωB97M-V is off by a mean of 11 kJ/mol (3.7%), and passes the marks that were set beforehand.", "check_of_the_search": "Of 139 random reactions that were searched again, with 2.5 times the effort and other random starts, 0 of 263 species and 2 of 32 saddles came out over 4 kJ/mol lower. The largest fall in a barrier was 41 kJ/mol (13%). The reaction enthalpies moved by a mean of 0.1 kJ/mol (0.04%). That leaves out 1 whose repeat hadn't ended.", "products_less_reactants": {"enthalpy_at_298_K_kJ_per_mol": {"ωB97M-V": 92.3, "PBE0-D3(BJ)": 97.5, "r²SCAN-D4": 89.9, "ωB97M(2)": 91.6, "CCSD(T)": 92.0}, "agreement": "The 5 values agree on its sign. They span 8 kJ/mol, or 8% of ωB97M-V's.", "its_parts_kJ_per_mol": {"ωB97M-V electronic energy": 109.5, "spin–orbit shift": 0.0, "PBE0-D3(BJ) zero-point energy": -17.7, "heating to 298 K": 0.5}, "PBE0-D3(BJ)_entropy_at_298_K_J_per_mol_K": 196, "ωB97M-V_Gibbs_energy_at_1_bar_kJ_per_mol": {"298 K": 34, "500 K": -8, "700 K": -51}, "D3(BJ)_dispersion's_part_of_PBE0's_value_kJ_per_mol": 29.9}, "barrier": {"path": "One step, in the reactant's spin, in which a hydrogen moves from the ligand's β carbon to the centre, through a four-membered ring. No other mechanism was searched, and one may be faster.", "search": "It's the lowest found in 48 tries with the learned potential OrbMol-v2, refined in PBE0-D3(BJ). It was followed downhill to both sides in PBE0-D3(BJ) too.", "check_against_measurements": "This reaction counts as unchecked, as the check had too few cases like it. A check on 9 measured activation energies (of β-hydride elimination from alkyls of B, Al and Ga, and of the decay of SiH4, Si2H6 and GeH4) missed its marks, as only 5 gave a saddle in PBE0. With ωB97M-V added for such saddles, 9 of the same cases give one, and ωB97M-V is off by a mean of 10 kJ/mol (6.3%), and most on Si2H6, whose saddle lies under its products. Its changes between like molecules are 83% off, and too few are clear for a verdict.", "from_the_separate_reactants_to_the_saddle_without_tunnelling": {"enthalpy_at_298_K_kJ_per_mol": {"ωB97M-V": 164.0, "PBE0-D3(BJ)": 160.0, "r²SCAN-D4": 147.7, "ωB97M(2)": 167.5, "CCSD(T)": 167.4}, "agreement": "The 5 values agree on its sign. They span 20 kJ/mol, or 12% of ωB97M-V's.", "its_parts_kJ_per_mol": {"ωB97M-V electronic energy": 180.7, "spin–orbit shift": 0.0, "PBE0-D3(BJ) zero-point energy": -15.6, "heating to 298 K": -1.1}, "PBE0-D3(BJ)_entropy_at_298_K_J_per_mol_K": -10, "ωB97M-V_Gibbs_energy_at_1_bar_kJ_per_mol": {"298 K": 167, "500 K": 169, "700 K": 170}, "D3(BJ)_dispersion's_part_of_PBE0's_value_kJ_per_mol": -3.8}, "saddle_in_PBE0-D3(BJ)": {"imaginary_wavenumber_cm⁻¹": 689, "breaking": [{"bond": "C–H", "length_Å": 1.692, "order": 0.29}, {"bond": "Ga–N", "length_Å": 2.034, "order": 0.49}], "forming": [{"bond": "Ga–H", "length_Å": 1.728, "order": 0.48}], "moving_hydrogen's_intrinsic_charge_e": -0.15, "centre's_intrinsic_charge_e": 0.8, "atoms_Å": "Ga 0.000 0.000 0.000; C -2.524 0.343 -1.981; C -2.692 0.824 -0.555; N -1.437 1.174 0.073; C -1.598 1.956 1.281; C -2.239 1.232 2.459; H -2.044 1.109 -2.593; H -3.493 0.106 -2.423; H -1.910 -0.559 -2.026; H -3.325 1.723 -0.554; H -3.263 0.064 0.006; H -0.617 2.327 1.593; H -2.196 2.847 1.039; H -2.330 1.897 3.321; H -1.631 0.374 2.755; H -3.239 0.872 2.211; C 1.052 2.536 -2.408; C 1.420 2.420 -0.945; N 1.648 1.025 -0.609; C 2.116 0.727 0.606; C 2.720 1.712 1.552; H 0.893 3.579 -2.687; H 1.840 2.121 -3.037; H 0.131 1.987 -2.609; H 0.610 2.853 -0.340; H 2.324 3.006 -0.744; H 0.784 0.228 1.523; H 2.487 -0.292 0.707; H 2.112 2.609 1.657; H 3.696 2.011 1.155; H 2.871 1.262 2.531; C 0.504 -1.906 -3.141; C 1.100 -1.982 -1.740; N 0.180 -1.705 -0.662; C -0.799 -2.732 -0.415; C -1.510 -2.546 0.909; H 0.160 -0.892 -3.357; H -0.345 -2.584 -3.257; H 1.250 -2.176 -3.893; H 1.528 -2.985 -1.589; H 1.929 -1.273 -1.682; H -1.558 -2.797 -1.214; H -0.290 -3.708 -0.412; H -2.227 -3.350 1.082; H -0.796 -2.534 1.735; H -2.068 -1.605 0.933"}}, "rates": {"method": "Transition-state theory for this one path, with no tunnelling or recrossing. It's capped where the step or its reverse would outrun the collisions of hard spheres 5 Å across. It's the forward rate alone, in the high-pressure limit, so a small molecule at a reactor's pressure can be far slower, and a surface far faster. The rates aren't checked against measurements, and an error of 10 kJ/mol changes one 8-fold at 300 °C. The methods share their entropies, whose error can be tenfold too, and isn't in the spread.", "200 °C": {"log10_of_the_rate_per_s": {"ωB97M-V": -5.6, "PBE0-D3(BJ)": -5.1, "r²SCAN-D4": -3.8, "ωB97M(2)": -6.0, "CCSD(T)": -6.0}, "spread_across_methods_in_powers_of_ten": 2.2, "in_ωB97M-V": {"set_by": "the saddle", "ΔH_kJ_per_mol": 164, "log10_of_the_prefactor_of_exp(−ΔH/RT)_per_s": 12.5}}, "300 °C": {"log10_of_the_rate_per_s": {"ωB97M-V": -2.3, "PBE0-D3(BJ)": -2.0, "r²SCAN-D4": -0.8, "ωB97M(2)": -2.6, "CCSD(T)": -2.6}, "spread_across_methods_in_powers_of_ten": 1.8, "in_ωB97M-V": {"set_by": "the saddle", "ΔH_kJ_per_mol": 164, "log10_of_the_prefactor_of_exp(−ΔH/RT)_per_s": 12.6}}, "400 °C": {"log10_of_the_rate_per_s": {"ωB97M-V": 0.0, "PBE0-D3(BJ)": 0.3, "r²SCAN-D4": 1.3, "ωB97M(2)": -0.3, "CCSD(T)": -0.3}, "spread_across_methods_in_powers_of_ten": 1.5, "in_ωB97M-V": {"set_by": "the saddle", "ΔH_kJ_per_mol": 164, "log10_of_the_prefactor_of_exp(−ΔH/RT)_per_s": 12.7}}}, "species": [{"species": "Ga(NEt2)3", "name": "tris(diethylamido)gallium", "formula": "C12H30GaN3", "spin": "singlet", "starts_relaxed": {"by the learned potential": 48, "by DFT, until clearly higher": 2}, "in_PBE0-D3(BJ)": {"bonds_to_the_centre": [{"ligand": "NEt2", "count": 3, "distances_Å": {"Ga–N": 1.827}, "bond_order": 0.91, "relaxed_force_constant_N_per_m": 324, "ligand's_intrinsic_charge_e": -0.29}], "angles_degrees": {"N–Ga–N": [115, 121, 125]}, "centre's_charge_e": {"intrinsic": 0.87, "Bader": 1.65}, "dipole_moment_D": 0.36, "highest_filled_level_eV": -5.63, "orbital_gap_eV": 5.41, "zero_point_energy_kJ_per_mol": 1093.7, "entropy_at_298_K_J_per_mol_K": 658, "strongest_harmonic_infrared_bands_[cm⁻¹,km/mol]": [[1217, 198], [2950, 243], [2975, 225], [3114, 161], [3123, 208]], "atoms_Å": "Ga 0.000 0.000 0.000; C -2.779 -0.200 -1.679; C -2.862 0.324 -0.259; N -1.601 0.856 0.207; C -1.704 1.943 1.153; C -2.203 1.537 2.533; H -2.492 0.599 -2.365; H -3.740 -0.607 -2.002; H -2.038 -0.998 -1.762; H -3.603 1.134 -0.224; H -3.261 -0.469 0.394; H -0.721 2.412 1.258; H -2.371 2.716 0.745; H -2.277 2.404 3.194; H -1.522 0.815 2.991; H -3.192 1.076 2.477; C 0.870 2.823 -1.327; C 1.704 2.350 -0.154; N 1.571 0.933 0.094; C 2.693 0.333 0.779; C 2.855 0.772 2.229; H 1.004 3.894 -1.490; H 1.162 2.297 -2.239; H -0.193 2.640 -1.158; H 1.458 2.961 0.730; H 2.762 2.555 -0.367; H 2.580 -0.754 0.751; H 3.619 0.566 0.231; H 1.965 0.511 2.808; H 3.000 1.851 2.306; H 3.718 0.285 2.690; C 0.639 -2.559 -2.632; C 1.182 -2.264 -1.240; N 0.193 -1.795 -0.296; C -0.787 -2.777 0.105; C -1.296 -2.543 1.515; H 0.216 -1.656 -3.078; H -0.146 -3.318 -2.600; H 1.431 -2.926 -3.289; H 1.658 -3.173 -0.843; H 1.971 -1.511 -1.321; H -1.648 -2.832 -0.581; H -0.312 -3.766 0.061; H -2.043 -3.291 1.790; H -0.473 -2.593 2.231; H -1.765 -1.560 1.607"}}, {"species": "GaH(NEt2)2", "name": "bis(diethylamido)hydridogallium", "formula": "C8H21GaN2", "spin": "singlet", "starts_relaxed": {"by the learned potential": 52, "by DFT, until clearly higher": 2}, "in_PBE0-D3(BJ)": {"bonds_to_the_centre": [{"ligand": "H", "count": 1, "distances_Å": {"Ga–H": 1.544}, "bond_order": 0.93, "relaxed_force_constant_N_per_m": 235, "ligand's_intrinsic_charge_e": -0.15}, {"ligand": "NEt2", "count": 2, "distances_Å": {"Ga–N": 1.817}, "bond_order": 0.99, "relaxed_force_constant_N_per_m": 358, "ligand's_intrinsic_charge_e": -0.28}], "angles_degrees": {"H–Ga–N": [119], "N–Ga–N": [123]}, "centre's_charge_e": {"intrinsic": 0.71, "Bader": 1.46}, "dipole_moment_D": 0.64, "highest_filled_level_eV": -5.74, "orbital_gap_eV": 5.46, "zero_point_energy_kJ_per_mol": 748.0, "entropy_at_298_K_J_per_mol_K": 523, "strongest_harmonic_infrared_bands_[cm⁻¹,km/mol]": [[603, 123], [1053, 137], [1400, 138], [2015, 125], [3117, 177]], "atoms_Å": "Ga 0.000 0.000 0.000; H -1.113 -1.056 -0.173; C 2.112 -1.787 -2.596; C 1.126 -0.632 -2.512; N 1.253 0.161 -1.306; C 2.358 1.095 -1.309; C 2.038 2.420 -1.985; H 1.951 -2.484 -1.770; H 3.145 -1.439 -2.542; H 1.995 -2.332 -3.535; H 0.109 -1.033 -2.568; H 1.240 0.009 -3.398; H 3.222 0.637 -1.806; H 2.681 1.282 -0.282; H 1.721 2.269 -3.019; H 2.911 3.078 -1.995; H 1.228 2.932 -1.462; C 2.151 1.532 2.635; C 0.970 2.047 1.824; N -0.002 1.027 1.499; C -0.987 0.776 2.532; C -2.092 1.821 2.594; H 2.839 2.343 2.887; H 2.702 0.776 2.071; H 1.817 1.073 3.567; H 1.338 2.510 0.904; H 0.479 2.857 2.378; H -1.440 -0.205 2.359; H -0.496 0.706 3.512; H -2.650 1.839 1.656; H -2.789 1.602 3.407; H -1.690 2.821 2.763"}}, {"species": "EtN=CHMe", "name": "N-ethylethanimine", "formula": "C4H9N", "smiles": "CC=NCC", "spin": "singlet"}], "run_times": ["search over shapes, conformers and spins, with the learned potential OrbMol-v2, 3 runs (14 to 46 atoms): 39 to 947 s each on 4 vCPUs (AMD EPYC).", "PBE0-D3(BJ) relaxations and vibrations, in the DFT code, 2 runs (32 to 46 atoms): 297 to 695 s each on 16 vCPUs (AMD EPYC).", "single points in four functionals, with PBE0's charges and bond orders, in the DFT code, 3 runs (32 to 46 atoms): 154 to 504 s each on 16 vCPUs (AMD EPYC).", "PBE0-D3(BJ) relaxations and vibrations, in the DFT code (14 atoms): 23 s on 4 vCPUs (AMD EPYC).", "single points in four functionals, with PBE0's charges and bond orders, in the DFT code (14 atoms): 47 s on 4 vCPUs (AMD EPYC).", "CCSD(T) in a triple-zeta basis, and MP2 in a quadruple-zeta one, in the DFT code, 3 runs (32 to 46 atoms): 66 to 212 s each on one H200.", "CCSD(T) in a triple-zeta basis, and MP2 in a quadruple-zeta one, in the DFT code (14 atoms): 19 s on 16 vCPUs (AMD EPYC).", "search for the saddle point, with the learned potential OrbMol-v2 (46 atoms): 2,166 s on 4 vCPUs (AMD EPYC).", "PBE0-D3(BJ) saddle search and vibrations, in the DFT code (46 atoms): 1,132 s on 16 vCPUs (AMD EPYC)."]}